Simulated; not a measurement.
{"material": "Sb(0001) on CdF₂(110) (fluorite structure)", "family": "metal films on oxides and halides", "design": {"metal": "Sb(0001)", "substrate": "CdF2(110)"}, "interface": "Sb(0001) on CdF₂(110) (fluorite structure)", "metal_structure": "α-arsenic", "model": "A clean film on a clean face, at 0 K. It is strained to a common cell with at least six of its atoms to a layer, and never to a smaller one or a multiple of that, even where the two lattices match, so it usually meets the face at many different sites. The work of adhesion is the work to part them, or twice the metal's surface energy if that is less. The contact angle follows from it by the Young–Dupré equation.", "method": "r²SCAN+rVV10 with PAW at 450 eV, in the DFT code. The learned potential PET-MAD searched for the face's reconstruction and the film's placing, and DFT relaxed the lowest that it found, with the ceramic's lower half held and the film's outer layers rigid. There is no dipole correction. The metal's surface energy is for the film's own strain, by r²SCAN+rVV10, with its own PAW datasets and a smooth cutoff centred on 300 eV. The crystal was strained in the plane as the film is, and its planes' spacing was relaxed. A slab of eight such planes, with one cell in the plane and so no room to reconstruct, was relaxed along its normal, and counted from that crystal. Left free, its planes had moved sideways by under 0.5 Å. With no strain that method gives 0.29 J/m², against 0.30 at 450 eV in the DFT code. Each material's crystal, the ceramic's surface energy and an insulator's band edges were calculated once beforehand, and aren't among this design's timed runs. The crystals and edges are from the DFT code, and a surface energy whose method isn't given above is from the DFT code.", "check_against_measurements": {"summary": "The work of adhesion was compared with published wetting, mostly read at second hand (Harding 1970, Ogino 1973, Li 1992, Gladkikh 2015, and others). Nearly all is of liquid drops, whose works were divided by 0.78, the median ratio of the liquids' measured tensions to the calculated surface energies. On 46 pairs, changes were 0.73 J/m² off, against 0.84 for predicting none, but changes of substrate alone were no better than predicting none, and Fe, Co and Ni on silica came out about 1 J/m² too low. So the least change is supported only for a change of metal. A single contact angle, fitted to all pairs, does better, at 0.60. Pairs that reacted in the laboratory were left out, though some are allowed here, such as Ti on MgO. The angle was not scored, and the height and the barrier are unchecked. Three pairs that were found later, on Y₂O₃ and BaTiO₃, were missed by 0.4 to 0.6 J/m², and leave those figures nearly as they are. Only 16 of the listed crystals were compared, so the rest are unchecked, as are films of Sb, Bi and compounds.", "properties": {"work of adhesion": {"bar": "missed, with an error in a change of 0.73 J/m² where at most 0.45 was allowed, and 73% of signs right where 80% were needed", "least_change_taken_as_resolved": "0.8 J/m²"}}, "failed": {"a work of adhesion's change between two substrates": "an error in a change of 0.68 J/m², against a bar of 0.45 and 0.60 for predicting no change"}}, "caution": "Some of these results are doubtful; see the notes after them.", "work_of_adhesion_J_per_m2": 0.55, "work_to_part_J_per_m2": 0.55, "work_to_part_before_sides_relax_J_per_m2": 0.6, "work_to_part_by_PET_MAD_J_per_m2": 0.37, "given_back_as_sides_relax_J_per_m2": {"film": 0.02, "ceramic": 0.03}, "contact_angle_degrees": 54, "metal_surface_energy_J_per_m2": 0.35, "ceramic_surface_energy_mean_of_both_faces_J_per_m2": 0.84, "first_layer_above_highest_ceramic_atom_angstrom": 2.48, "first_layer_to_nearest_ceramic_atom": {"Sb–F": {"least_angstrom": 3.07, "mean_angstrom": 3.24, "film_atoms": 7, "film_atoms_near_the_least": 6, "near_means_within_angstrom": 0.35}, "Sb–Cd": {"least_angstrom": 2.84, "mean_angstrom": 3.1, "film_atoms": 7, "film_atoms_near_the_least": 5, "near_means_within_angstrom": 0.35}}, "in_the_top_angstrom_of_a_cell_of_the_bare_face": "2 F and 1 Cd", "area_angstrom2": 122.1, "film_principal_strains": [0.0625, 0.0121], "angle_as_laid_between_film_shortest_in_plane_bond_and_face_shortest_repeat_degrees": 31.2, "k_mesh": [4, 2, 1], "electron_barrier_with_HSE06_edges_eV": 1.6, "ceramic_HSE06_gap_on_its_mesh_eV": 5.28, "barrier_range_over_the_middle_atoms_eV": 0.26, "barrier_definition": "The bulk's HSE06 conduction edge, lined up on the electrostatic potential at the slab's middle atoms, less the slab's r²SCAN+rVV10 Fermi level. The range is the span of those atoms' line-ups. That span is between single sites of a thin, relaxed slab, and isn't the mean's error. In 173 test designs the innermost atoms alone moved the mean by at most about 0.25 eV.", "bulk_HSE06_and_r2SCAN_edges_seconds_on_16_CPUs": 9, "crystals": ["CdF₂ is indexed in Fm-3m, with a = 5.364 Å, as DFT relaxed it. It started from the Crystallography Open Database's entry 9009006, which PET-MAD relaxed first.", "Sb is indexed in R-3m, with a = 4.328 Å, c = 11.344 Å, as DFT relaxed it. It started from the Crystallography Open Database's entry 9009655, which PET-MAD relaxed first."], "structure_relaxed_by_PET_MAD": {"cell_angstrom": [[-7.586, 0.0, 0.0], [-3.793, -16.093, 0.0], [0.0, 0.0, 30.306]], "elements": ["F", "F", "F", "F", "F", "F", "F", "F", "F", "F", "F", "F", "Cd", "Cd", "Cd", "Cd", "Cd", "Cd", "F", "F", "F", "F", "F", "F", "F", "F", "F", "F", "F", "F", "Cd", "Cd", "Cd", "Cd", "Cd", "Cd", "F", "F", "F", "F", "F", "F", "F", "F", "F", "F", "F", "F", "Cd", "Cd", "Cd", "Cd", "Cd", "Cd", "F", "F", "F", "F", "F", "F", "F", "F", "F", "F", "F", "F", "Cd", "Cd", "Cd", "Cd", "Cd", "Cd", "F", "F", "F", "F", "F", "F", "F", "F", "F", "F", "F", "F", "Cd", "Cd", "Cd", "Cd", "Cd", "Cd", "Sb", "Sb", "Sb", "Sb", "Sb", "Sb", "Sb", "Sb", "Sb", "Sb", "Sb", "Sb", "Sb", "Sb", "Sb", "Sb", "Sb", "Sb", "Sb", "Sb", "Sb", "Sb", "Sb", "Sb", "Sb", "Sb", "Sb", "Sb", "Sb", "Sb", "Sb", "Sb", "Sb", "Sb", "Sb", "Sb", "Sb", "Sb", "Sb", "Sb", "Sb", "Sb"], "positions_angstrom": [[-5.69, -6.64, 5.5], [-5.69, -1.276, 5.5], [-1.897, -6.64, 5.5], [-1.897, -1.276, 5.5], [-5.69, -12.005, 5.5], [-9.483, -12.005, 5.5], [-5.691, -9.457, 5.5], [-5.691, -4.093, 5.5], [-9.484, -9.457, 5.5], [-1.898, -4.093, 5.5], [-5.691, -14.822, 5.5], [-9.484, -14.822, 5.5], [-7.587, -10.731, 5.67], [-7.587, -5.366, 5.67], [-3.794, -10.731, 5.67], [-3.794, -5.366, 5.67], [-3.794, -0.002, 5.67], [-0.001, -0.002, 5.67], [-7.587, -9.368, 7.457], [-7.587, -4.004, 7.457], [-3.794, -9.368, 7.457], [-3.794, -4.004, 7.457], [-7.587, -14.732, 7.457], [-3.794, -14.732, 7.457], [-7.587, -6.729, 7.458], [-7.587, -1.364, 7.458], [-3.794, -6.729, 7.458], [-3.794, -1.364, 7.458], [-7.587, -12.093, 7.458], [-3.794, -12.093, 7.458], [-5.69, -8.048, 7.365], [-5.69, -2.684, 7.365], [-1.897, -8.048, 7.365], [-1.897, -2.684, 7.365], [-5.69, -13.412, 7.365], [-9.483, -13.412, 7.365], [-5.69, -6.706, 9.329], [-5.69, -1.341, 9.329], [-1.897, -6.706, 9.329], [-1.897, -1.341, 9.329], [-5.69, -12.07, 9.329], [-9.483, -12.07, 9.329], [-5.69, -9.388, 9.329], [-5.69, -4.023, 9.329], [-9.483, -9.388, 9.329], [-1.897, -4.023, 9.329], [-5.69, -14.752, 9.329], [-9.483, -14.752, 9.329], [-7.586, -10.729, 9.329], [-7.586, -5.364, 9.329], [-3.793, -10.729, 9.329], [-3.793, -5.364, 9.329], [-3.793, 0.0, 9.329], [0.0, 0.0, 9.329], [-7.567, -9.387, 11.222], [-7.577, -4.015, 11.205], [-3.797, -9.353, 11.229], [-3.81, -3.996, 11.262], [-7.596, -14.738, 11.25], [-3.794, -14.724, 11.21], [-7.59, -6.743, 11.226], [-7.587, -1.369, 11.209], [-3.774, -6.71, 11.223], [-3.804, -1.359, 11.253], [-7.601, -12.1, 11.261], [-3.783, -12.079, 11.203], [-5.683, -8.044, 11.266], [-5.703, -2.686, 11.276], [-1.889, -8.05, 11.267], [-1.893, -2.687, 11.272], [-5.686, -13.406, 11.272], [-9.494, -13.407, 11.274], [-5.653, -6.659, 13.18], [-5.756, -1.302, 13.246], [-1.904, -6.666, 13.241], [-1.859, -1.307, 13.221], [-5.616, -12.042, 13.201], [-9.572, -12.048, 13.276], [-5.704, -9.431, 13.242], [-5.781, -4.05, 13.28], [-9.442, -9.439, 13.178], [-1.826, -4.057, 13.201], [-5.659, -14.791, 13.22], [-9.539, -14.796, 13.238], [-7.577, -10.733, 13.018], [-7.585, -5.376, 12.996], [-3.792, -10.721, 12.997], [-3.785, -5.364, 13.018], [-3.804, -0.001, 13.019], [-0.021, 0.001, 12.987], [-11.261, -4.682, 15.878], [-7.414, -2.375, 15.593], [-11.242, -0.042, 15.901], [-11.279, -9.241, 15.774], [-15.069, -6.936, 15.763], [-11.215, -13.796, 15.598], [-15.063, -11.492, 15.87], [-8.675, -4.621, 17.19], [-12.541, -2.362, 17.179], [-8.608, -0.038, 17.113], [-8.749, -9.209, 17.239], [-12.542, -6.962, 17.237], [-16.338, -13.81, 17.178], [-12.479, -11.549, 17.194], [-13.668, -4.645, 19.515], [-9.875, -2.346, 19.515], [-6.082, -0.047, 19.515], [-13.668, -9.243, 19.515], [-9.875, -6.944, 19.515], [-13.668, -13.841, 19.515], [-9.875, -11.542, 19.515], [-11.14, -4.645, 21.025], [-7.346, -2.346, 21.025], [-11.14, -0.047, 21.025], [-11.14, -9.243, 21.025], [-14.933, -6.944, 21.025], [-11.14, -13.841, 21.025], [-14.933, -11.542, 21.025], [-8.611, -4.645, 23.296], [-12.404, -2.346, 23.296], [-8.611, -0.047, 23.296], [-8.611, -9.243, 23.296], [-12.404, -6.944, 23.296], [-16.197, -13.841, 23.296], [-12.404, -11.542, 23.296], [-13.668, -4.645, 24.806], [-9.875, -2.346, 24.806], [-6.082, -0.047, 24.806], [-13.668, -9.243, 24.806], [-9.875, -6.944, 24.806], [-13.668, -13.841, 24.806], [-9.875, -11.542, 24.806]]}, "structure_relaxed_by_DFT": {"cell_angstrom": [[-7.586, 0.0, 0.0], [-3.793, -16.093, 0.0], [0.0, 0.0, 30.306]], "elements": ["F", "F", "F", "F", "F", "F", "F", "F", "F", "F", "F", "F", "Cd", "Cd", "Cd", "Cd", "Cd", "Cd", "F", "F", "F", "F", "F", "F", "F", "F", "F", "F", "F", "F", "Cd", "Cd", "Cd", "Cd", "Cd", "Cd", "F", "F", "F", "F", "F", "F", "F", "F", "F", "F", "F", "F", "Cd", "Cd", "Cd", "Cd", "Cd", "Cd", "F", "F", "F", "F", "F", "F", "F", "F", "F", "F", "F", "F", "Cd", "Cd", "Cd", "Cd", "Cd", "Cd", "F", "F", "F", "F", "F", "F", "F", "F", "F", "F", "F", "F", "Cd", "Cd", "Cd", "Cd", "Cd", "Cd", "Sb", "Sb", "Sb", "Sb", "Sb", "Sb", "Sb", "Sb", "Sb", "Sb", "Sb", "Sb", "Sb", "Sb", "Sb", "Sb", "Sb", "Sb", "Sb", "Sb", "Sb", "Sb", "Sb", "Sb", "Sb", "Sb", "Sb", "Sb", "Sb", "Sb", "Sb", "Sb", "Sb", "Sb", "Sb", "Sb", "Sb", "Sb", "Sb", "Sb", "Sb", "Sb"], "positions_angstrom": [[-5.69, -6.64, 5.5], [-5.69, -1.276, 5.5], [-1.897, -6.64, 5.5], [-1.897, -1.276, 5.5], [-5.69, -12.005, 5.5], [-9.483, -12.005, 5.5], [-5.691, -9.457, 5.5], [-5.691, -4.093, 5.5], [-9.484, -9.457, 5.5], [-1.898, -4.093, 5.5], [-5.691, -14.822, 5.5], [-9.484, -14.822, 5.5], [-7.587, -10.731, 5.67], [-7.587, -5.366, 5.67], [-3.794, -10.731, 5.67], [-3.794, -5.366, 5.67], [-3.794, -0.002, 5.67], [-0.001, -0.002, 5.67], [-7.587, -9.368, 7.457], [-7.587, -4.004, 7.457], [-3.794, -9.368, 7.457], [-3.794, -4.004, 7.457], [-7.587, -14.732, 7.457], [-3.794, -14.732, 7.457], [-7.587, -6.729, 7.458], [-7.587, -1.364, 7.458], [-3.794, -6.729, 7.458], [-3.794, -1.364, 7.458], [-7.587, -12.093, 7.458], [-3.794, -12.093, 7.458], [-5.69, -8.048, 7.365], [-5.69, -2.684, 7.365], [-1.897, -8.048, 7.365], [-1.897, -2.684, 7.365], [-5.69, -13.412, 7.365], [-9.483, -13.412, 7.365], [-5.69, -6.706, 9.329], [-5.69, -1.341, 9.329], [-1.897, -6.706, 9.329], [-1.897, -1.341, 9.329], [-5.69, -12.07, 9.329], [-9.483, -12.07, 9.329], [-5.69, -9.388, 9.329], [-5.69, -4.023, 9.329], [-9.483, -9.388, 9.329], [-1.897, -4.023, 9.329], [-5.69, -14.752, 9.329], [-9.483, -14.752, 9.329], [-7.586, -10.729, 9.329], [-7.586, -5.364, 9.329], [-3.793, -10.729, 9.329], [-3.793, -5.364, 9.329], [-3.793, 0.0, 9.329], [0.0, 0.0, 9.329], [-7.566, -9.395, 11.2], [-7.574, -4.026, 11.192], [-3.804, -9.359, 11.213], [-3.812, -4.0, 11.245], [-7.591, -14.743, 11.232], [-3.792, -14.73, 11.19], [-7.596, -6.733, 11.209], [-7.583, -1.359, 11.191], [-3.773, -6.698, 11.203], [-3.804, -1.352, 11.237], [-7.602, -12.092, 11.242], [-3.78, -12.063, 11.192], [-5.686, -8.044, 11.289], [-5.704, -2.689, 11.3], [-1.892, -8.05, 11.288], [-1.89, -2.688, 11.294], [-5.681, -13.403, 11.295], [-9.495, -13.402, 11.298], [-5.645, -6.663, 13.115], [-5.754, -1.299, 13.2], [-1.924, -6.672, 13.198], [-1.847, -1.31, 13.162], [-5.604, -12.045, 13.147], [-9.582, -12.045, 13.231], [-5.726, -9.419, 13.202], [-5.796, -4.048, 13.24], [-9.43, -9.426, 13.117], [-1.812, -4.046, 13.147], [-5.646, -14.782, 13.166], [-9.531, -14.796, 13.18], [-7.581, -10.738, 13.03], [-7.592, -5.392, 13.017], [-3.796, -10.701, 13.02], [-3.788, -5.356, 13.031], [-3.795, 0.001, 13.028], [-0.015, 0.004, 12.996], [-11.271, -4.668, 15.832], [-7.444, -2.375, 15.529], [-11.265, -0.04, 15.866], [-11.28, -9.243, 15.715], [-15.07, -6.941, 15.698], [-11.247, -13.797, 15.547], [-15.066, -11.509, 15.823], [-8.675, -4.619, 17.149], [-12.59, -2.353, 17.152], [-8.617, -0.039, 17.08], [-8.76, -9.211, 17.187], [-12.559, -6.959, 17.187], [-16.384, -13.813, 17.155], [-12.481, -11.548, 17.162], [-13.677, -4.643, 19.405], [-9.884, -2.344, 19.405], [-6.091, -0.045, 19.405], [-13.677, -9.241, 19.405], [-9.884, -6.942, 19.405], [-13.677, -13.839, 19.405], [-9.884, -11.54, 19.405], [-11.148, -4.643, 20.916], [-7.355, -2.344, 20.916], [-11.148, -0.045, 20.916], [-11.148, -9.241, 20.916], [-14.942, -6.942, 20.916], [-11.148, -13.839, 20.916], [-14.942, -11.54, 20.916], [-8.62, -4.643, 23.187], [-12.413, -2.344, 23.187], [-8.62, -0.045, 23.187], [-8.62, -9.241, 23.187], [-12.413, -6.942, 23.187], [-16.206, -13.839, 23.187], [-12.413, -11.54, 23.187], [-13.677, -4.643, 24.697], [-9.884, -2.344, 24.697], [-6.091, -0.045, 24.697], [-13.677, -9.241, 24.697], [-9.884, -6.942, 24.697], [-13.677, -13.839, 24.697], [-9.884, -11.54, 24.697]]}, "notes_on_the_results": {"warnings": ["To fit the cell, the film's area is enlarged by over 5%. The metal's surface energy is that strained film's. The comparison with measurements used unstrained ones, so it doesn't test this one.", "The work to part, the contact angle and any cap on the work of adhesion are the strained film's too. A thick film or a drop would shed the strain, and its values would need a less strained cell."]}, "run_times": ["search of a film's placings with PET-MAD (132 atoms): 137 s on 16 vCPUs (AMD EPYC).", "r²SCAN+rVV10 relaxation of a slab, 5 runs (42 to 132 atoms): 56 to 510 s each on 16 vCPUs (AMD EPYC).", "r²SCAN+rVV10 levels of a slab (132 atoms): 132 s on 16 vCPUs (AMD EPYC).", "r²SCAN+rVV10 relaxation of a metal's crystal and slab, 4 runs (8 atoms): 15 to 38 s each on 16 vCPUs (AMD EPYC, Intel Xeon)."]}